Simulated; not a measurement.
{"formula": "LaRuIrGa2", "space_group": "I-4m2", "property": "Mössbauer parameters", "of": {"nucleus": "99Ru"}, "method": {"name": "r²SCAN", "program": "dft", "known_error": "In our tests its isomer shifts missed 11 measured ones by 0.06 mm/s on average, of a range of 1.9."}, "notes": ["The parameters are for atoms at rest. Velocities are for the γ ray of 89.4 keV. The coupling is eQVzz, for the excited level's tabulated quadrupole moment Q of +231 mb (Stone, IAEA, INDC(NDS)-0833, 2021).", "The isomer shift is against Ru metal, from the density at the nucleus by a straight line that is fitted to the measured shifts of 11 sites. Four of those are complex ions, which we calculated in salts of our own choice. We haven't compared this nucleus's calculated couplings with measured ones.", "Spin–orbit coupling is left out, which can move the gradients at and beside Ir. In our tests it moved some heavy elements' by next to nothing, and Bi's in Bi₂Se₃ by over half."], "structure": {"cell": {"a": 4.413, "c": 9.67}, "sites": [["La", "2a", 0, 0, 0], ["Ru", "2c", 0, 0.5, 0.25], ["Ir", "2d", 0, 0.5, 0.75], ["Ga", "4e", 0, 0, 0.3652]], "relaxed_in": "r²SCAN", "starting_structure": "a calculated one from the Alexandria database"}, "values": {"sites": {"Ru": {"isomer_shift_mm_per_s": -0.43, "quadrupole_coupling_mm_per_s": 0.58, "Vzz_1e21_V_per_m2": 7.55, "asymmetry": 0, "Vzz_axis": "along c"}}}, "ground_state": {"method": "r²SCAN", "program": "dft", "energy_above_hull_meV_per_atom": 0, "magnetic_order": "none"}, "notes_on_the_results": {"notes": ["By Löwdin's projections, Ru's d orbitals hold 7.52 electrons, and dxy + dx²−y² − (dxz + dyz)/2 − dz² is −0.25, with z along the axis of Vzz. These counts move charge from anions to cations, so they compare only between sites with like neighbours, and to about 0.03 electron. A positive imbalance makes Vzz more positive, but uneven p orbitals, which aren't counted, often outweigh it."]}, "run_times": {"this_property": ["r²SCAN single point with electric field gradients, 2 runs (5 atoms): 30 s (2,025 k-points) and 49 s (4,500 k-points) on 4 vCPUs (AMD EPYC).", "r²SCAN single point (5 atoms, 972 k-points): 21 s on 4 vCPUs (AMD EPYC).", "Together these used 6.7 vCPU-minutes."]}}